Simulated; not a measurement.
{"guest": "P", "face": "γ-TiAl(110)", "about": "P in place of Al, from the face inwards. That bears on whether it gathers at the face of a growing film of TiAl, or is buried in it. The face was cut from the crystal with a = 2.81, c = 4.06 Å, with Al outermost. Its indices are those of the usual four-atom cell, whose a is √2 times that one. In r²SCAN+rVV10 a thinner clean slab has a lower magnetic state, which isn't used.", "method": "Plane-wave PAW DFT in VASP 6.6.1, with its usual datasets at 450 eV. rev-vdW-DF2 made the structures, from the proposals of the learned potential PET-MAD. RPBE, BEEF-vdW and r²SCAN+rVV10 are single points on those, with all lengths scaled to each one's own lattice. The face is an ideal one, in a small cell with no other defect, and energies are electronic unless they say otherwise. The slab is Al30Ti24, 11.2 Å thick with its lowest 18 atoms held, in a cell of 0.68 nm² by 24.7 Å. Its k-mesh is 3×3 for structures and 4×4 shifted for energies, which are extrapolated from a Gaussian smearing of 0.2 eV, and have a dipole correction. The slab's runs have no spin, and each state was tested for a magnet from one start in rev-vdW-DF2. Against rev-vdW-DF2's, lengths are +1.2% in RPBE, +0.4% in BEEF-vdW, +0.0% in r²SCAN+rVV10. The guest is counted from PH3 less 3/2 H2, in the gas, and the atom that it replaces from solid Al, which needn't be in equilibrium with this compound.", "search": "One Al atom was replaced in each of 3 of its planes. At each site, PET-MAD relaxed 32 starts up to 1.5 Å off the site, and DFT the lowest one or two that stayed within 2.4 Å of it and left the other atoms on theirs. Any structure in which whole planes of the film had slid was set aside, even if lower, since these values are for the unfaulted film. The guest may be lower between the atoms, on top of the face, or where a neighbour has filled the site, none of which is sought here, and nor is any barrier.", "known_errors": ["Our check against measurements, mostly quoted ones, had only lone atoms in pure metals, with no halogen and only two on a lattice site. It added the interstitials' zero-point energies. For the deepest H's energy against the enthalpy of solution in the bulk, in 14 cases (H), rev-vdW-DF2 was off by a mean 0.11 eV (24% of their mean size), and by 21% in the changes between them, which met our mark. The first figure is 42% in RPBE, 52% in BEEF-vdW and 23% in r²SCAN+rVV10. For the face's state against the deepest, beside the enthalpy of segregation, in 15 cases (C, S, Si and H), rev-vdW-DF2 was off by a mean 0.29 eV (23% of their mean size), and by 56% in the changes between them, which missed our mark. The first figure is 25% in RPBE, 25% in BEEF-vdW and 30% in r²SCAN+rVV10. Those on a lattice site were off by 0.70 eV (50%) and 0.75 eV (79%), against measurements that we had marked beforehand as weak.", "In random samples, the differences between a case's states and tops moved by a mean 0.01 eV (1% of their mean size) and at most 0.10 eV, in 174 cases, with two more k-points each way in rev-vdW-DF2. Lone atoms' formation energies then moved by a mean 0.01 eV (1% of their mean size) and at most 0.14 eV, in 171 cases. The Bader charges' grid wasn't tested.", "Our DFT code, a second code with its own datasets, differed on the energies between states and tops by a mean 0.02 eV (1% of their mean size) and at most 0.14 eV, in 122 cases, and in r²SCAN+rVV10 by a mean 0.02 eV (1% of their mean size) and at most 0.15 eV, in 122 cases. It didn't repeat the formation energies.", "On lattice sites, a larger slab moved those differences in rev-vdW-DF2 by a mean 0.11 eV (13% of their mean size) and at most 0.53 eV, in 18 cases, and the formation energies by a mean 0.09 eV (5% of their mean size) and at most 0.59 eV, in 20 cases.", "Between the atoms, a larger slab moved those differences in rev-vdW-DF2 by a mean 0.08 eV (4% of their mean size) and at most 0.37 eV, in 9 cases, and the formation energies by a mean 0.05 eV (4% of their mean size) and at most 0.20 eV, in 9 cases.", "With three times the starts, on the same potential, 1 of 119 states and 1 of 15 tops were new or over 0.05 eV lower."], "sites": [{"site_under_the_outermost_atoms_Å": 0.0, "the_guest_lies": "in the site", "formation_energy_eV": {"rev-vdW-DF2": -1.52, "RPBE": -1.05, "BEEF-vdW": -1.37, "r²SCAN+rVV10": -1.47, "range": "0.47 eV, 35% of their mean size", "signs": "agree"}, "energy_over_that_at_5.5_Å_eV": {"rev-vdW-DF2": -0.69, "RPBE": -0.89, "BEEF-vdW": -0.86, "r²SCAN+rVV10": -0.83, "range": "0.20 eV, 24% of their mean size", "signs": "agree"}, "in_rev-vdW-DF2": {"move_off_the_site_Å": 0.34, "height_over_the_clean_face's_outermost_atoms_Å": -0.34, "nearest_neighbours_Å": {"Al": [2.48, 2.82, 2.82], "Ti": [2.59, 2.59, 2.6, 2.6]}, "bader_charge_e": -1.65, "largest_move_of_a_film_atom_Å": 0.08, "it_and_its_neighbours_Å": "P 0.00 0.00 -0.34; Al 0.00 0.00 -2.82; Ti 2.31 -0.65 -1.31; Ti -2.31 0.65 -1.30; Ti 1.43 1.95 -1.29; Ti -1.44 -1.95 -1.29; Al 0.91 -2.64 -0.01; Al -0.91 2.65 -0.01"}}, {"site_under_the_outermost_atoms_Å": 2.7, "the_guest_lies": "in the site", "formation_energy_eV": {"rev-vdW-DF2": -0.73, "RPBE": -0.08, "BEEF-vdW": -0.43, "r²SCAN+rVV10": -0.5, "range": "0.65 eV, 149% of their mean size", "signs": "agree"}, "energy_over_that_at_5.5_Å_eV": {"rev-vdW-DF2": 0.1, "RPBE": 0.09, "BEEF-vdW": 0.09, "r²SCAN+rVV10": 0.13, "range": "0.04 eV, 39% of their mean size", "signs": "agree"}, "in_rev-vdW-DF2": {"move_off_the_site_Å": 0.02, "height_over_the_clean_face's_outermost_atoms_Å": -2.71, "nearest_neighbours_Å": {"Al": [2.7, 2.86, 2.86, 2.9], "Ti": [2.74, 2.74, 2.75, 2.76, 2.78, 2.79, 2.8, 2.8]}, "bader_charge_e": -1.69, "largest_move_of_a_film_atom_Å": 0.11, "it_and_its_neighbours_Å": "P 0.00 0.00 -2.71; Al 0.00 0.00 -0.02; Ti 2.30 -0.68 -1.38; Ti -2.30 0.68 -1.38; Ti -1.41 -1.96 -1.38; Ti 1.41 1.96 -1.38; Ti -2.29 0.67 -4.15; Ti 2.29 -0.67 -4.15; Ti 1.41 1.95 -4.15; Ti -1.40 -1.95 -4.15; Al -0.93 2.70 -2.76; Al 0.93 -2.70 -2.76; Al 0.00 0.00 -5.62"}}, {"site_under_the_outermost_atoms_Å": 5.5, "the_guest_lies": "in the site", "formation_energy_eV": {"rev-vdW-DF2": -0.83, "RPBE": -0.17, "BEEF-vdW": -0.52, "r²SCAN+rVV10": -0.63, "range": "0.66 eV, 123% of their mean size", "signs": "agree"}, "in_rev-vdW-DF2": {"move_off_the_site_Å": 0.03, "height_over_the_clean_face's_outermost_atoms_Å": -5.57, "nearest_neighbours_Å": {"Ti": [2.75, 2.75, 2.76, 2.76, 2.77, 2.77, 2.77, 2.77], "Al": [2.78, 2.85, 2.85, 2.86]}, "bader_charge_e": -1.71, "largest_move_of_a_film_atom_Å": 0.1, "it_and_its_neighbours_Å": "P 0.00 0.00 -5.57; Ti 2.29 -0.66 -4.21; Ti -2.30 0.67 -4.21; Ti -1.41 -1.94 -4.21; Ti -2.31 0.66 -6.93; Ti 1.41 1.95 -4.20; Ti 2.32 -0.67 -6.93; Ti 1.42 1.95 -6.93; Ti -1.42 -1.96 -6.93; Al 0.00 0.00 -8.35; Al -0.93 2.69 -5.57; Al 0.93 -2.69 -5.57; Al 0.00 0.01 -2.71"}}], "run_times": ["rev-vdW-DF2 single points on a crystal at several volumes in VASP, 2 runs (1 to 2 atoms): 267 to 364 s each on 16 vCPUs (AMD EPYC, Intel Xeon).", "RPBE single points on a crystal at several volumes in VASP, 2 runs (1 to 2 atoms): 19 to 44 s each on 16 vCPUs (AMD EPYC).", "BEEF-vdW single points on a crystal at several volumes in VASP, 2 runs (1 to 2 atoms): 256 to 347 s each on 16 vCPUs (AMD EPYC, Intel Xeon).", "r²SCAN+rVV10 single points on a crystal at several volumes in VASP, 2 runs (1 to 2 atoms): 100 to 143 s each on 16 vCPUs (AMD EPYC).", "a search with the learned potential PET-MAD, 4 runs (54 atoms): 35 to 57 s each on 16 vCPUs (AMD EPYC).", "rev-vdW-DF2 relaxation of a slab in VASP, with the learned potential PET-MAD choosing the steps, 5 runs (54 atoms): 562 to 789 s each on 16 vCPUs (AMD EPYC, Intel Xeon).", "rev-vdW-DF2 single point on a slab in VASP, with Bader's charges by critic2, 4 runs (54 atoms): 548 to 740 s each on 16 vCPUs (AMD EPYC).", "RPBE, BEEF-vdW and r²SCAN+rVV10 single points on a slab in VASP, 4 runs (54 atoms): 1,462 to 2,562 s each on 16 vCPUs (AMD EPYC, Intel Xeon).", "rev-vdW-DF2 test for spin in VASP, 4 runs (54 atoms): 1,442 to 1,827 s each on 16 vCPUs (AMD EPYC).", "rev-vdW-DF2 relaxation of a molecule, and its single points in four functionals, in VASP, 2 runs (2 to 4 atoms): 132 to 197 s each on 16 vCPUs (AMD EPYC)."]}